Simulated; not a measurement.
{"formula": "Eu2(C4O4)2(C2O4)·4H2O", "space_group": "P2_1/c", "property": "relaxed structure and formation energy", "method": {"name": "r²SCAN+rVV10", "program": "dft", "known_error": "On molecular and organic crystals with hydrogen in our tests, none with a Hubbard U, it put 14 formation energies 0.1 eV per atom below their measured enthalpies, and made volumes 5% too small, on average. Its competing phases and elements may have used any of our builds. Put on one zero, their energies agreed within 0.13 meV per atom in nine of ten, but about one magnetic run in fifty ended in another state."}, "notes": ["The hull is built from a list of measured and predicted phases of these elements, in the same method. Most of those were relaxed by a learned potential and then loosely by DFT, which in a few left the potential's cell as it was.", "The formula unit of a net moment is EuH₄C₅O₈.", "The formation energy leaves out zero-point energy, which matters with so much hydrogen.", "A label such as H1 counts that element's sites, in the structure's order.", "Our list of phases has no other structure of this formula, so none was compared.", "r²SCAN puts Eu's filled 4f levels too high, which narrows the gap of a compound of divalent Eu or closes it, and its volume can be 5% too small. It also binds trivalent Eu too weakly, by about 0.6 eV for each Eu atom beyond its usual error, in our test against measurement.", "Beside the open 4f shell of trivalent Ce, Eu or Yb, the gap in r²SCAN+rVV10 usually opens at the 4f levels, and was 4 to 8 times too narrow in our tests on five oxides.", "r²SCAN+rVV10 can choose the wrong magnetic order, or give one to a crystal that really has none."], "caution": "Some of these results are doubtful; see the notes after them.", "values": {"formation_energy_eV_per_atom": -1.221, "energy_above_hull_meV_per_atom": 170, "cohesive_energy_eV_per_atom": 5.28, "band_gap_eV": 0.12, "gap_is_direct": true, "least_direct_gap_eV": 0.12, "density_g_per_cm3": 2.85, "volume_Å3_per_atom": 11.14, "magnetic_order": "ferromagnetic", "kind_of_order_is_decided_in_this_method": false, "net_moment_μB_per_formula_unit": 6.0, "dimensions_of_bonding": 3, "is_polar": false, "nearest_neighbours_Å": {"H–O": 0.97, "C–O": 1.24, "Eu–O": 2.4}, "neighbours": {"Eu": "9 O (8 at 2.40 to 2.49 and 1 at 2.95 Å)", "H1": "1 O at 0.98 Å, facing 1 O at 1.73 Å (O–H···O 159°)", "H2, H3 and H4": "1 O at 0.97 to 0.98 Å, facing 1 O at 1.86 to 2.00 Å (O–H···O 154 to 163°)", "C1": "2 O at 1.24 and 1.26 Å (126° apart) and 1 C at 1.56 Å", "C2, C3, C4 and C5": "1 O at 1.24 to 1.26 Å and 2 C at 1.45 to 1.49 Å", "O1, O3, O4, O6 and O7": "1 C at 1.24 to 1.26 Å and 1 Eu at 2.43 to 2.49 Å", "O2 and O5": "2 H at 0.97 to 0.98 Å (103 to 110° apart) and 1 Eu at 2.42 to 2.44 Å", "O8": "1 C at 1.24 Å and 2 Eu at 2.40 and 2.95 Å"}, "shortest_distances_of_other_pairs_Å": {"Eu–C": 3.18}, "lowest_mixture_of_other_formulas": [{"formula": "Eu2(CO3)3", "space_group": "C2", "share_of_atoms": 0.389, "formation_energy_eV_per_atom": -2.217, "structure_is_by_analogy": true}, {"formula": "H2O", "space_group": "R-3", "share_of_atoms": 0.333, "formation_energy_eV_per_atom": -1.067, "structure_is_from": "the Materials Project"}, {"formula": "C", "share_of_atoms": 0.153}, {"formula": "CO2", "space_group": "Pa-3", "share_of_atoms": 0.125, "formation_energy_eV_per_atom": -1.384, "structure_is_from": "the Materials Project"}], "energy_above_that_mixture_meV_per_atom": 170}, "structure": {"cell": {"a": 9.633, "b": 9.622, "c": 9.932, "beta": 119.43}, "sites": [["Eu", "4e", 0.2327, 0.0579, 0.3681], ["H", "4e", -0.0171, 0.1292, 0.0436], ["H", "4e", 0.043, 0.7344, 0.3545], ["H", "4e", 0.1617, 0.1225, 0.8593], ["H", "4e", 0.2409, 0.1723, 0.0351], ["C", "4e", 0.0694, 0.0162, 0.5827], ["C", "4e", 0.2922, 0.6464, 0.6502], ["C", "4e", 0.3279, 0.7474, 0.0656], ["C", "4e", 0.4509, 0.6588, 0.7815], ["C", "4e", 0.4919, 0.7351, 0.2003], ["O", "4e", 0.0351, 0.0106, 0.6901], ["O", "4e", 0.0409, 0.1823, 0.1399], ["O", "4e", 0.1755, 0.5732, 0.63], ["O", "4e", 0.2022, 0.0443, 0.5971], ["O", "4e", 0.2054, 0.2018, 0.9296], ["O", "4e", 0.2486, 0.6907, 0.9371], ["O", "4e", 0.3874, 0.1642, 0.263], ["O", "4e", 0.4875, 0.1011, 0.5902]], "relaxed_in": "r²SCAN+rVV10", "before_relaxation": {"source": "a measured one from the Crystallography Open Database", "space_group": "P2_1/c", "cell": {"a": 9.543, "b": 9.828, "c": 9.926, "beta": 118.63}, "sites": [["Eu", "4e", 0.2399, 0.0525, 0.3712], ["H", "4e", 0, 0.125, 0.055], ["H", "4e", 0.041, 0.729, 0.359], ["H", "4e", 0.166, 0.125, 0.889], ["H", "4e", 0.27, 0.188, 0.027], ["C", "4e", 0.0668, 0.0193, 0.5812], ["C", "4e", 0.2933, 0.6532, 0.6583], ["C", "4e", 0.331, 0.742, 0.0768], ["C", "4e", 0.4522, 0.6605, 0.7854], ["C", "4e", 0.4956, 0.7347, 0.2073], ["O", "4e", 0.03, 0.0156, 0.687], ["O", "4e", 0.0425, 0.1719, 0.1438], ["O", "4e", 0.175, 0.5823, 0.6395], ["O", "4e", 0.1996, 0.0491, 0.5942], ["O", "4e", 0.2078, 0.2126, 0.9308], ["O", "4e", 0.253, 0.6833, 0.9506], ["O", "4e", 0.3817, 0.1671, 0.2591], ["O", "4e", 0.4889, 0.0952, 0.5906]]}}, "measured": ["Measured at 293 K: a = 9.543 Å, b = 9.828 Å, c = 9.926 Å and β = 118.63° (Trombe et al., European Journal of Solid State and Inorganic Chemistry 28, 669, 1991; COD 4030283). The relaxed volume is 1.9% smaller. In the measured cell, the relaxed fractional coordinates put every atom but H within 0.14 Å of its measured place, and every H within 0.36 Å. A measured place of H is often rough, above all where it was found with X-rays, which hardly see H and put it too near the atom that it is bonded to."], "notes_on_the_results": {"notes": ["DFT reaches this structure both by itself and after a learned potential has taken the relaxation's first steps. No distortion of lower symmetry was looked for, except any that an order of spins or orbitals brings, so the crystal may be unstable against one.", "Through its 9 O, Eu shares an edge with 1 Eu. That count leaves out C.", "The formation energy is relative to distorted bcc Eu (antiferromagnetic in r²SCAN+rVV10), H₂ molecules, graphite and O₂ molecules.", "Its Eu has a moment of about 6 μB, which marks it as trivalent, or nearly so. The real trivalent ion has no moment in its ground state, since its orbital moment, which is left out here, cancels its spin. r²SCAN+rVV10 also puts its one empty majority-spin 4f level at or just above the Fermi level, which closes any real gap or makes it far too narrow.", "The magnetic order is undecided, since the lowest states are too close to rank with confidence.", "The band gap is direct, at a point near k = (0.12, 0, −0.5). Both edges of the gap belong to the majority spin. The valence bands are as high at a point near k = (0.13, 0.28, 0.33), to within 0.01 eV. Here k is in the reciprocal axes of the conventional cell."]}, "run_times": {"relaxation_and_ground_state": ["The learned potential PET-OMat, first guess at the structure, which DFT may not use (72 atoms): 15 s on 4 vCPUs (Intel Xeon).", "r²SCAN+rVV10 single point, 24 runs (spin-polarised): from 25 s (72 atoms, 3×3×3 k-mesh, light settings) to 2.6 min (72 atoms, 64 k-points) on 16 vCPUs, summing to 21 min.", "r²SCAN+rVV10 relaxation, 2 runs (72 atoms, spin-polarised): 70 s (16 k-points, 8 steps) and 3.7 min (48 k-points, 12 steps) on 16 vCPUs (AMD EPYC).", "r²SCAN+rVV10 single point with band energies, 2 runs (72 atoms, 64 k-points, spin-polarised): 1.9 min (bands at 45 k-points) and 2.1 min (bands at 75 k-points) on 16 vCPUs (AMD EPYC).", "Together these used 8.0 vCPU-hours."]}}